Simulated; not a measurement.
{"formula": "Ag2Sc2PaS6", "space_group": "C2/m", "property": "effective masses", "method": {"name": "r²SCAN without spin–orbit coupling or phonons, as the bare bands' conductivity masses, averaged over each edge's carriers at 300 K", "program": "The DFT code and BoltzTraP2 26.3.1"}, "notes": ["A carrier's mass is the harmonic mean over directions.", "The distance to the next band is the least at one k-point, among the states within 0.1 eV of the edge.", "The moments are held in their order, which a real crystal may have lost at 300 K. Another order, even of nearly the same energy, can halve or double a heavy mass.", "Values are capped at 50 mₑ. A heavier mass is only rough, and the interpolation's noise can make it far too light.", "In reality an actinide's 5f bands are much changed by spin–orbit coupling and by correlation, which are left out, so the figures for any edge that is made of them are only a rough guide.", "The remaining notes are on the crystal's structure and ground state.", "Few compounds of Pa have been made, so a missing competing phase is likelier than usual.", "A partly filled 5f shell has several states in r²SCAN, and a calculation can end in one that is up to 0.1 eV per atom above the lowest, with another gap and another ranking of the magnetic orders.", "r²SCAN puts the filled 5f levels of protactinium too high and the empty ones too low, so the real gap may be much wider than r²SCAN's.", "r²SCAN can choose the wrong magnetic order, or give one to a crystal that really has none."], "caution": "Some of these results are doubtful; see the notes after them.", "values": {"electron_mass_mₑ": 3.4, "electron_masses_by_direction_mₑ": {"along b": 2.4, "at 16° from [10−1]": 3.3, "at 18° from [101]": 6.4}, "electron_density_of_states_mass_mₑ": 5.4, "effective_density_of_conduction_states_at_300_K_per_cm3": 3.2e+20, "distance_to_the_next_conduction_band_of_its_spin_eV": 0.0, "hole_mass_mₑ": 9.6, "hole_masses_by_direction_mₑ": {"at 2° from a": 6.6, "along b": 6.9, "at 2° from the normal to the ab plane": "over 50"}, "hole_density_of_states_mass_mₑ": 6.9, "effective_density_of_valence_states_at_300_K_per_cm3": 4.6e+20, "distance_to_the_next_valence_band_of_its_spin_eV": 1.57}, "structure": {"cell": {"a": 6.675, "b": 11.618, "c": 6.497, "beta": 98.54}, "sites": [["Ag", "4g", 0, 0.1261, 0], ["Sc", "4h", 0, 0.3361, 0.5], ["Pa", "2c", 0, 0, 0.5], ["S", "4i", 0.3118, 0, 0.2778], ["S", "8j", 0.2036, 0.1757, 0.7195]], "relaxed_in": "r²SCAN", "starting_structure": "a calculated one from the Alexandria database"}, "ground_state": {"method": "r²SCAN", "program": "dft", "energy_above_hull_meV_per_atom": 54, "magnetic_order": "antiferromagnetic"}, "notes_on_the_results": {"notes": ["Holes: 6.64 mₑ at 2° from a, 6.92 along b and 60 at 2° from the normal to the ab plane, with a harmonic mean of 9.62. Their density-of-states mass, with all bands and valleys, is 6.92 mₑ. At the edge's own wavevector, the next band of its spin lies 1.74 eV lower. Among the states within 0.1 eV of the edge, that vertical distance falls to about 1.57 eV.", "The gap of these bands, 0.40 eV, is well under HSE06's, 1.60, so their edges may be other states than the real ones, or have other shapes.", "The magnetic cell is twice as large as the crystal's primitive cell. That folds the bands, so the next band can be the same one, brought from another wavevector.", "The remaining notes are on the crystal's structure and ground state.", "The ground state's moments on protactinium are the spins alone, without the orbital moments that spin–orbit coupling brings. The real moments on protactinium, and their order, may be quite different, or they may vanish."], "on_the_method": {"known_error": "We have no test on magnets or on bands as narrow as its electrons' and holes', whose masses depend strongly on the functional, and whose real carriers often hop as small polarons."}}, "run_times": {"this_property": ["r²SCAN single point with band energies, 5 runs (22 atoms, 96 k-points, spin-polarised): from 90 s (bands at 34 k-points) to 3.6 min (bands at 320 k-points) on 16 vCPUs (Intel Xeon), summing to 14 min.", "BoltzTraP2, band interpolation and Boltzmann transport (22 atoms, 16 bands, 400 irreducible k-points): 8 s on 4 vCPUs (AMD EPYC).", "Together these used 3.8 vCPU-hours."]}}